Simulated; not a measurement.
{"formula": "Li2CeP2", "space_group": "P-3m1", "property": "refractive index and optical absorption", "method": {"name": "r²SCAN by independent particles, moved to HSE06's gap, without excitons, local fields, phonons or spin–orbit coupling", "program": "dft", "known_error": "In our tests on 54 crystals with direct gaps over 1.2 eV, it missed the refractive index measured below the gap by 3% on average, while Abbe numbers were about a quarter too high, and absorption near the edge was often only half the measured."}, "notes": ["r²SCAN misplaces the f levels of Ce, so the transitions from or to them are unreliable.", "The onsets share the error of HSE06's gap. In our three tests on gaps that end in an empty f level, HSE06 without spin–orbit coupling lay 0 to 1.1 eV above the measured optical gap.", "The remaining notes are on the crystal's structure and ground state.", "r²SCAN leaves the 4f electron of trivalent Ce at the Fermi level, which can make an insulator a metal. A partly filled 4f shell has several states in r²SCAN, and a calculation can end in one that is up to 0.1 eV per atom above the lowest."], "caution": "Some of these results are doubtful; see the notes after them.", "structure": {"cell": {"a": 4.152, "c": 6.656}, "sites": [["Li", "2d", "1/3", "2/3", 0.3787], ["Ce", "1a", 0, 0, 0], ["P", "2d", "1/3", "2/3", 0.7687]], "relaxed_in": "r²SCAN", "starting_structure": "a calculated one from the Materials Project"}, "values": {"refractive_index_at_long_wavelengths": 3.21, "electronic_permittivity": 10.3, "refractive_index_at_589_nm": 4.53, "refractive_index_at_589_nm_by_polarisation": {"across c": 4.82, "along c": 3.92}, "birefringence_at_long_wavelengths": 0.452, "birefringence_at_589_nm": 0.902, "abbe_number": null, "onset_of_direct_absorption_at_1_per_μm_eV": 1.85, "onset_above_band_gap_eV": 0.4, "onset_of_direct_absorption_at_10_per_μm_eV": 1.97, "direct_absorption_at_589_nm_per_μm": 23, "efficiency_of_an_ideal_solar_cell_0.5_μm_thick_by_direct_absorption_percent": 19.3}, "ground_state": {"method": "r²SCAN", "program": "dft", "energy_above_hull_meV_per_atom": 10, "magnetic_order": "none"}, "notes_on_the_results": {"notes": ["Every transition is moved up by 0.84 eV, which makes the least direct gap 1.80 eV, as in HSE06. The band gap in HSE06 is 1.45 eV, and without phonons nothing is absorbed between the two.", "The transition across r²SCAN's least direct gap, at Γ, is forbidden or nearly so: its Kane energy 2|p|²/m is under 0.01 eV. The first transition at that point whose mean Kane energy is 1 eV or more lies 2.09 eV higher.", "Up to 9 eV, the mean ε₂, smoothed, has peaks of 17 at 2.7 eV, 10 at 4.1 eV and 9.8 at 6.9 eV.", "Light of 589 nm lies above the direct gap, so the index there is the real part of a complex one, which we haven't tested and which can change fast with the wavelength. The mean index doesn't rise from 656 nm to 486, where it is 4.40 and 4.21, so it has no Abbe number.", "Sunlight (AM1.5G) offers 30.8 mA/cm² above the band gap of 1.45 eV, of which a film 500 nm thick on a mirror, with no reflection at its front, absorbs 18.4 by direct transitions. With only the radiative loss of a perfect absorber with that gap, a film's efficiency would be 19.3%. With so indirect a gap a real film also absorbs with a phonon's help, as silicon does, and could be far more efficient.", "Spin–orbit coupling, which is left out, narrows the band gap by 0.07 eV, and may move the onsets by as much.", "The remaining notes are on the crystal's structure and ground state.", "At its size, the gap in r²SCAN is typically 20 to 40% too narrow, by our tests, and can be under half the real one.", "Its Ce comes out tetravalent, with no moment, which is doubtful in a compound without N, O, F or Cl: in our tests Ce was trivalent in all 30 such compounds that had a gap and a measured structure, though most of their formulas ask for that. So the real crystal, if it exists, may have moments on Ce, and then a narrower gap or none, whatever the method's usual error."]}, "run_times": {"this_property": ["HSE06 single point with band energies (5 atoms, 196 k-points, bands at 7 k-points): 51 s on 16 vCPUs (AMD EPYC).", "r²SCAN single point with independent-particle optics, 2 runs (5 atoms, 450 k-points): 9 s (1 k-point for the optics, 20 empty bands) and 3.8 min (32 empty bands) on 4 vCPUs (AMD EPYC).", "Together these used 30 vCPU-minutes."]}}